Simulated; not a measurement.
{"formula": "ZnTa2N4", "space_group": "Fd-3m", "property": "effective masses", "method": {"name": "r²SCAN without spin–orbit coupling or phonons, as the bare bands' conductivity masses, averaged over each edge's carriers at 300 K", "program": "The DFT code and BoltzTraP2 26.3.1"}, "notes": ["The distance to the next band is the least at one k-point, among the states within 0.1 eV of the edge.", "Spin–orbit coupling on its heavy atoms can change the masses markedly.", "Spin–orbit coupling splits a degenerate valence top, and in our tests on nine cubic crystals made the holes' density-of-states mass 1.8 times lighter."], "caution": "Some of these results are doubtful; see the notes after them.", "values": {"electron_mass_mₑ": 0.25, "electron_density_of_states_mass_mₑ": 0.37, "effective_density_of_conduction_states_at_300_K_per_cm3": 5.7e+18, "conduction_bottom_at": "Γ", "distance_to_the_next_conduction_band_eV": 0.0, "hole_mass_mₑ": 0.58, "hole_density_of_states_mass_mₑ": 1.0, "effective_density_of_valence_states_at_300_K_per_cm3": 2.6e+19, "valence_top_at": "Γ", "distance_to_the_next_valence_band_eV": 0.0}, "structure": {"origin_choice": 2, "cell": {"a": 8.728}, "sites": [["Zn", "8a", 0.125, 0.125, 0.125], ["Ta", "16d", 0.5, 0.5, 0.5], ["N", "32e", 0.2609, 0.2609, 0.2609]], "relaxed_in": "r²SCAN", "starting_structure": "a calculated one from the Alexandria database"}, "ground_state": {"method": "r²SCAN", "program": "dft", "energy_above_hull_meV_per_atom": 30, "magnetic_order": "none"}, "notes_on_the_results": {"notes": ["Two bands meet at the conduction bottom.", "Three bands meet at the valence top.", "The gap of these bands, 0.56 eV, is well under HSE06's with spin–orbit coupling, 1.10, so a light band's mass is probably too light.", "The remaining notes are on the crystal's structure and ground state.", "At its size, the gap in r²SCAN is typically 20 to 40% too narrow, by our tests, and can be under half the real one."], "on_the_method": {"known_error": "These bands' gap is far from HSE06's, which our tests don't cover, and a light band's mass can then be off by a factor of two or more."}}, "run_times": {"this_property": ["r²SCAN single point with band energies, 3 runs (14 atoms, 5×5×5 k-mesh): from 4 s (bands at 20 k-points) to 9 s (bands at 90 k-points) on 4 vCPUs (AMD EPYC), summing to 17 s.", "r²SCAN single point with band energies, 3 runs (14 atoms, 5×5×5 k-mesh): from 4 s (bands at 109 k-points) to 11 s (bands at 320 k-points) on 16 vCPUs (AMD EPYC), summing to 25 s.", "BoltzTraP2, band interpolation and Boltzmann transport (14 atoms, 5 bands, 219 irreducible k-points): 9 s on 4 vCPUs (AMD EPYC).", "Together these used 8.4 vCPU-minutes."]}}